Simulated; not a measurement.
{"formula": "Sr4Cu2O7", "space_group": "P2_1/c", "property": "large polarons", "method": {"name": "r²SCAN, by Fröhlich's model and Feynman's solution of it, from the band masses, the Born charges and the vibrations at Γ", "program": "dft", "known_error": "In our tests on six simple semiconductors and halides, the electrons' coupling lay within 20% of the value that follows from measurements in five (listed by Devreese, arXiv:cond-mat/0004497) and was half of it in CuCl (whose measured phonon we took from memory), and holes, edges of d or f bands and compounds of Pb, Bi or Po weren't tested."}, "notes": ["Masses are in electron masses, at the polar phonons' energy from each band edge, and α is the Fröhlich coupling. The model leaves out short-range forces, which can trap a carrier whatever its α.", "Here k is in the reciprocal vectors of the cell that is given.", "The remaining notes are on the crystal's structure and ground state.", "In our tests on oxides and fluorides of Cu or Ag that is beyond divalent, the gap in r²SCAN was typically 45 to 65% narrower than HSE06's, which may itself be too wide."], "caution": "Some of these results are doubtful; see the notes after them.", "values": {"electron_frohlich_coupling": 2.69, "electron_polaron_binding_meV": 123, "electron_polaron_mass_m_e": 5.1, "hole_frohlich_coupling": 1.86, "hole_polaron_binding_meV": 87, "hole_polaron_mass_m_e": 2.2, "mean_longitudinal_polar_phonon_meV": 44}, "structure": {"cell": {"a": 6.711, "b": 5.449, "c": 10.74, "beta": 113.7}, "sites": [["Sr", "4e", 0.2876, 0.2247, 0.2051], ["Sr", "4e", 0.2876, 0.7339, 0.4397], ["Cu", "4e", 0.0006, 0.2437, 0.3831], ["O", "2a", 0, 0, 0], ["O", "4e", 0.0007, 0.5066, 0.7749], ["O", "4e", 0.3081, 0.7277, 0.1892], ["O", "4e", 0.3092, 0.2361, 0.4646]], "relaxed_in": "r²SCAN", "starting_structure": "a calculated one from the Materials Project"}, "ground_state": {"method": "r²SCAN", "program": "dft", "energy_above_hull_meV_per_atom": 0, "magnetic_order": "none"}, "notes_on_the_results": {"notes": ["ε∞ is 6.64 and ε₀ is 14.6, and 1/ε∞ − 1/ε₀, as a mean over directions, is 0.0821. The longitudinal polar modes that screen most lie between 23 and 80 meV. One mean stands for them only roughly.", "Electrons, at a point near k = (0.03, 0.37, −0.07): the conductivity mass is 2.7, and α uses ⟨√m⟩² = 3.3. Summed over the polar modes, α is 2.69, and with a mean phonon of 44 meV the length √(ħ/2mω) is 5.1 Å. The polaron is bound by 123 meV, and its mass is 5.1. With the band's anisotropy, the coupling adds to the polaron's mass, to first order, as α = 3.11 would in a round band. By direction and band, the masses run from about 1.7 to 7.7 or more, so one mass stands for them only roughly. So heavy a carrier, with so short a length, may really be a small polaron, which this model doesn't describe.", "Holes, at Γ: the conductivity mass is 1.4, and α uses ⟨√m⟩² = 1.6. Summed over the polar modes, α is 1.86, and with a mean phonon of 46 meV the length √(ħ/2mω) is 7.3 Å. The polaron is bound by 87.0 meV, and its mass is 2.2. With the band's anisotropy, the coupling adds to the polaron's mass, to first order, as α = 2.43 would in a round band. By direction and band, the masses run from about 0.63 to 9.2 or more, so one mass stands for them only roughly. Another valley at a point near k = (0.49, 0.37, 0.02), 0.11 eV further from the gap, is left out.", "Each band within 0.12 eV of an edge is calculated out to 0.4 Å⁻¹ from it, and interpolated smoothly between the calculated directions. The conductivity mass is from the carriers' mean squared speed in those bands, by Boltzmann's weights. Their kT is set to two fifths of the phonons' energy, so that a parabolic band's current would be carried at that energy.", "For the coupling and the range of masses, a band is taken as a parabola in each direction, which understates α and the polaron's mass where it flattens further out. Where it doesn't reach the phonons' energy, the parabola is fitted where it comes nearest to that, and is rough. In the coupling, a split-off band counts by its Boltzmann factor at 300 K, or is left out if it's over 0.04 eV away and flat in some direction. A polaron's mass is the conductivity mass times the factor that Feynman's whole solution gives for the ellipsoid that best fits its band.", "With so narrow a calculated gap, ε∞ and a light band's mass can be far off, and the polarons' values with them."]}, "run_times": {"this_property": ["r²SCAN DFPT Γ-point phonons, permittivity and Born charges with their ground state (26 atoms, 72 k-points, further k-points of its own for the field's response): 2.9 min on 16 vCPUs (AMD EPYC).", "r²SCAN single point with band energies, 5 runs (26 atoms, 36 k-points): from 11 s (bands at 31 k-points) to 36 s (bands at 393 k-points) on 16 vCPUs (AMD EPYC), summing to 98 s.", "r²SCAN single point with band energies (26 atoms, 36 k-points, bands at 1 k-point): 18 s on 4 vCPUs (AMD EPYC).", "Together these used 73 vCPU-minutes."]}}